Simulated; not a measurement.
{"formula": "Ba2MgSbAs", "space_group": "Cmc2_1", "property": "Pockels effect", "method": {"name": "r²SCAN perturbation theory for χ⁽²⁾, the Raman tensors and the Born charges, and r²SCAN+rVV10 finite displacements for the vibrations at Γ, in a clamped cell at 0 K and at low optical frequency", "program": "The DFT code, with our own scripts for combining those by Veithen, Gonze and Ghosez's formula", "known_error": "In our tests on three crystals whose gaps in r²SCAN are under 1.5 eV, CdSe's r was 0.9 times the measured one, GaAs's 1.4 times, and CuCl's had the wrong sign."}, "notes": ["r is in Voigt's notation, with x, y and z along a, b and c. Symmetry gives the entries that aren't listed, and all change sign in the inverted crystal.", "Each largest value is over all polarisations of the light and directions of the field. The field's sense, which isn't given, is the one that makes r positive, and its parts' signs follow that.", "A field E changes the refractive index n by −n³rE/2.", "The values leave out spin–orbit coupling.", "The remaining notes are on the crystal's structure and ground state.", "Without spin–orbit coupling, a narrow gap in r²SCAN+rVV10 of a compound of Sb, Te, Hg or Tl can be too wide as well as too narrow.", "With spin–orbit coupling a gap in r²SCAN+rVV10 is usually too narrow, so it needn't be nearer the real one than the gap without."], "values": {"largest_r_pm_per_V": 3.15, "largest_n3r_pm_per_V": 73.8, "largest_n3r_over_the_permittivity_along_the_field_pm_per_V": 4.69, "of_the_largest_r": {"light_polarised": "along b", "field": "along c", "electrons_part_pm_per_V": 1.02, "ions_part_pm_per_V": 2.14, "clamped_permittivity_along_the_field": 15.7, "vibrations_that_give_most": [{"frequency_cm-1": 101, "part_pm_per_V": 1.47, "kinetic_energy": "50% on Sb and 47% on Ba"}, {"frequency_cm-1": 67, "part_pm_per_V": 0.62, "kinetic_energy": "74% on Ba and 22% on Sb"}, {"frequency_cm-1": 114, "part_pm_per_V": -0.3, "kinetic_energy": "44% on As, 33% on Ba and 20% on Mg"}]}, "r_pm_per_V": {"r23": 3.15, "r42": 2.39, "r33": -2.32, "r13": 0.96, "r51": 0.05}, "electrons_parts_pm_per_V": {"r23": 1.02, "r42": 0.99, "r33": -0.5, "r13": -0.07, "r51": -0.07}, "ions_parts_pm_per_V": {"r23": 2.14, "r42": 1.4, "r33": -1.82, "r13": 1.03, "r51": 0.12}, "refractive_indices_for_light_polarised": {"along a": 2.952, "along b": 2.861, "along c": 2.896}}, "structure": {"cell": {"a": 4.781, "b": 18.314, "c": 7.948}, "sites": [["Ba", "4a", 0, 0.0312, 0], ["Ba", "4a", 0, 0.1958, 0.2936], ["Mg", "4a", 0, 0.4087, 0.1375], ["Sb", "4a", 0, 0.1695, 0.723], ["As", "4a", 0, 0.4449, 0.7957]], "relaxed_in": "r²SCAN+rVV10", "starting_structure": "a calculated one from the Open Quantum Materials Database"}, "ground_state": {"method": "r²SCAN+rVV10", "program": "dft", "energy_above_hull_meV_per_atom": 30, "magnetic_order": "none"}, "notes_on_the_results": {"notes": ["The electrons' response keeps r²SCAN's own gap, which is about 1.2 eV on its k-mesh, though a mesh can miss the band edges. The cell is clamped, as above its acoustic resonances, so the part that a piezoelectric strain adds is left out.", "The product n³r is largest for about the same light and field as r.", "The ratio of n³r to the clamped permittivity along the field is largest for about the same light and field as r."]}, "run_times": {"this_property": ["r²SCAN DFPT Raman tensors and χ⁽²⁾ with their ground state (10 atoms, 75 k-points, 320-point k-mesh for the density and further k-points of its own for the field's response): 16 min on 16 vCPUs (Intel Xeon).", "r²SCAN+rVV10 finite-difference Γ-point phonons with their ground state (10 atoms, 60 k-points): 44 s on 16 vCPUs (AMD EPYC).", "r²SCAN DFPT permittivity and Born charges with their ground state (10 atoms, 60 k-points, 270-point k-mesh for the density and further k-points of its own for the field's response): 88 s on 16 vCPUs (AMD EPYC).", "Together these used 4.9 vCPU-hours."]}}